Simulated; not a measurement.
{"formula": "YSc5Al4", "space_group": "P4/mmm", "property": "relaxed structure and formation energy", "method": {"name": "r²SCAN", "program": "dft", "known_error": "On alloys and other crystals with few anions or none in our tests, it missed measured formation enthalpies by 0.05 eV per atom and volumes by 1.5% on average. Its competing phases and elements may have used any of our builds. Put on one zero, their energies agreed within 0.13 meV per atom in nine of ten, but about one magnetic run in fifty ended in another state."}, "notes": ["A learned potential took the relaxation's first steps, and DFT finished it. No distortion of lower symmetry was looked for, except any that an order of spins or orbitals brings, so the crystal may be unstable against one.", "The hull is built from a list of measured and predicted phases of these elements, in the same method. Most of those were relaxed by a learned potential and then loosely by DFT, which in a few left the potential's cell as it was.", "In our tests the cohesive energies of 22 transition metals missed by 0.4 eV per atom on average, and a compound carries its elements' errors in proportion.", "The states at the Fermi level are averaged over about 0.1 eV.", "A label such as Sc1 counts that element's sites, in the structure's order.", "The formation energy is relative to hcp Y (ferromagnetic in r²SCAN, unlike the real metal; the moments lower that metal by about 40 meV per Y atom), hcp Sc (ferromagnetic in r²SCAN, unlike the real metal; the moments lower that metal by about 40 meV per Sc atom) and fcc Al.", "Our list of phases has no other structure of this formula, so none was compared."], "caution": "Some of these results are doubtful; see the notes after them.", "structure": {"cell": {"a": 3.383, "c": 18.494}, "sites": [["Y", "1a", 0, 0, 0], ["Sc", "1d", 0.5, 0.5, 0.5], ["Sc", "2h", 0.5, 0.5, 0.1345], ["Sc", "2h", 0.5, 0.5, 0.3187], ["Al", "2g", 0, 0, 0.2267], ["Al", "2g", 0, 0, 0.4094]], "relaxed_in": "r²SCAN", "before_relaxation": {"source": "a calculated one from the Alexandria database", "space_group": "P4/mmm", "cell": {"a": 3.365, "c": 18.662}, "sites": [["Y", "1a", 0, 0, 0], ["Sc", "1d", 0.5, 0.5, 0.5], ["Sc", "2h", 0.5, 0.5, 0.1325], ["Sc", "2h", 0.5, 0.5, 0.3175], ["Al", "2g", 0, 0, 0.2247], ["Al", "2g", 0, 0, 0.4087]]}}, "values": {"formation_energy_eV_per_atom": -0.364, "energy_above_hull_meV_per_atom": 55, "cohesive_energy_eV_per_atom": 4.23, "band_gap_eV": 0.0, "states_at_fermi_level_per_eV_per_atom": 0.61, "unenhanced_sommerfeld_coefficient_mJ_per_K2_per_mol_of_atoms": 1.44, "density_g_per_cm3": 3.31, "volume_Å3_per_atom": 21.16, "magnetic_order": "ferromagnetic", "kind_of_order_is_decided_in_this_method": false, "net_moment_μB_per_formula_unit": 0.73, "dimensions_of_bonding": 3, "is_polar": false, "nearest_neighbours_Å": {"Sc–Al": 2.92, "Y–Y": 3.38}, "neighbours": {"Y": "4 Y at 3.38 Å and 8 Sc at 3.45 Å [cuboctahedron]", "Sc1": "8 Al at 2.92 Å and 6 Sc (2 at 3.35 and 4 at 3.38 Å)", "Sc2": "4 Al at 2.94 Å, 5 Sc (4 at 3.38 and 1 at 3.41 Å) and 4 Y at 3.45 Å", "Sc3": "8 Al (4 at 2.92 and 4 at 2.94 Å) and 6 Sc (1 at 3.35, 4 at 3.38 and 1 at 3.41 Å)", "Al1": "8 Sc at 2.94 Å [cube]", "Al2": "8 Sc at 2.92 Å"}, "shortest_distances_of_other_pairs_Å": {"Al–Al": 3.35}, "lowest_mixture_of_other_formulas": [{"formula": "Sc2Al", "space_group": "P6_3/mmc", "share_of_atoms": 0.6, "formation_energy_eV_per_atom": -0.376, "structure_is_from": "the Materials Project"}, {"formula": "Y2ScAl3", "space_group": "P6_3/mmc", "share_of_atoms": 0.3, "formation_energy_eV_per_atom": -0.486, "structure_is_from": "our own calculations"}, {"formula": "ScAl", "space_group": "Pbam", "share_of_atoms": 0.1, "formation_energy_eV_per_atom": -0.479, "structure_is_from": "OQMD"}], "energy_above_that_mixture_meV_per_atom": 55}, "notes_on_the_results": {"notes": ["The relaxed crystal is itself among the listed phases, one from Alexandria.", "The magnetic order is undecided, since the lowest states are too close to rank with confidence. DFT often gives a metal weak moments that the real one lacks, so this one's may not be real."]}, "run_times": {"relaxation_and_ground_state": ["The learned potential PET-MAD, first guess at the structure, which DFT may not use (10 atoms): 17 s on 4 vCPUs (AMD EPYC).", "r²SCAN single point, 8 runs: from 8 s (10 atoms, 144 k-points, light settings) to 52 s (20 atoms, 72 k-points, spin-polarised, light settings) on 4 vCPUs (AMD EPYC), summing to 2.5 min.", "r²SCAN single point, 7 runs (spin-polarised): from 15 s (10 atoms, 484 k-points) to 84 s (40 atoms, 81 k-points, light settings) on 16 vCPUs (AMD EPYC), summing to 3.4 min.", "r²SCAN relaxation (10 atoms, 196 k-points, spin-polarised, 4 steps): 13 s on 16 vCPUs (AMD EPYC).", "r²SCAN single point with band energies (10 atoms, 484 k-points, bands at 130 k-points, spin-polarised): 17 s on 16 vCPUs (AMD EPYC).", "Together these used 74 vCPU-minutes."]}}